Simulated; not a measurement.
{"formula": "K4AuBr2Cl", "space_group": "P2/m", "property": "Mössbauer parameters", "of": {"nucleus": "197Au"}, "method": {"name": "r²SCAN+rVV10", "program": "dft", "known_error": "Those of linear gold(I) were 11 to 38% too small, and those of square-planar gold(III) up to 1.9 mm/s off, most of all where the measured one is near zero."}, "notes": ["Spin–orbit coupling is left out, which can move the gradients at and beside Au. In our tests it moved some heavy elements' by next to nothing, and Bi's in Bi₂Se₃ by over half.", "The line was fitted to shifts from −1.47 to +2.45 mm/s, so one outside that range may be further off.", "The remaining notes are on the crystal's structure and ground state.", "In our tests on compounds of Rh, Ir, Pd, Pt or Au with oxygen or a halogen, the gap in r²SCAN+rVV10 was typically 30 to 50% narrower than HSE06's, which may itself be too wide.", "With spin–orbit coupling a gap in r²SCAN+rVV10 is usually too narrow, so it needn't be nearer the real one than the gap without."], "values": {"sites": {"Au": {"isomer_shift_mm_per_s": null, "quadrupole_splitting_mm_per_s": 0.17, "Vzz_1e21_V_per_m2": 1.61, "asymmetry": 0.25, "Vzz_axis": "at 48° to its shortest bond (to K)"}}}, "structure": {"cell": {"a": 7.923, "b": 4.563, "c": 7.964, "beta": 109.3}, "sites": [["K", "2m", 0.2427, 0, 0.7407], ["K", "2n", 0.2482, 0.5, 0.257], ["Au", "1a", 0, 0, 0], ["Br", "1e", 0.5, 0.5, 0], ["Br", "1g", 0.5, 0, 0.5], ["Cl", "1f", 0, 0.5, 0.5]], "relaxed_in": "r²SCAN+rVV10", "starting_structure": "a calculated one from the Alexandria database"}, "ground_state": {"method": "r²SCAN+rVV10", "program": "dft", "energy_above_hull_meV_per_atom": 43, "magnetic_order": "none"}, "notes_on_the_results": {"notes": ["The parameters are for atoms at rest. Velocities are for the γ ray of 77.3 keV. The splitting has the sign of eQVzz, for the ground level's tabulated quadrupole moment Q of +547 mb (Stone, IAEA, INDC(NDS)-0833, 2021).", "At Au the isomer shift comes out as +8.97 mm/s.", "By Löwdin's projections in the DFT code, Au's d orbitals hold 9.96 electrons, and dxy + dx²−y² − (dxz + dyz)/2 − dz² is 0.00, with z along the axis of Vzz. These counts move charge from anions to cations, so they compare only between sites with like neighbours, and to about 0.03 electron. A positive imbalance makes Vzz more positive, but uneven p orbitals, which aren't counted, often outweigh it.", "The isomer shift is against a source in Pt, from the density at the nucleus by a straight line that is fitted to the measured shifts of 12 sites. It misses those by nearly a fifth of their range, so the shift isn't given as a value."]}, "run_times": {"this_property": ["r²SCAN+rVV10 single point with electric field gradients (8 atoms, 128 k-points): 39 s on 4 vCPUs (Intel Xeon).", "r²SCAN+rVV10 single point (8 atoms, 128 k-points): 38 s on 4 vCPUs (Intel Xeon).", "Together these used 5.1 vCPU-minutes."]}}